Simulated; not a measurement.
{"formula": "LaAu4Sn12", "space_group": "Im-3", "property": "Bader charges", "method": {"name": "r²SCAN, with Bader's analysis of the density", "program": "our DFT code", "known_error": "In our tests on over 100 crystals, our DFT code's and VASP's mean charges of an element differed by 0.01 e in the median, and by about 0.3 e at most, in perchlorates, where our DFT code's match a calculation with all the electrons."}, "notes": ["A Bader charge is not an oxidation state: in a salt it's usually smaller, and in an alloy it also counts how the atoms share the space.", "Our own script averages the atoms' charges, and gives any maximum of the density on a bond between two like atoms of a non-metal or metalloid to those atoms.", "Electrons between the atoms, as in an electride, count as an atom's unless the density has a maximum there.", "The values leave out spin–orbit coupling.", "The remaining notes are on the crystal's structure and ground state.", "r²SCAN puts grey tin, the reference for Sn, about 0.1 eV per atom too far below white tin, the metal (against the real difference in Mehl et al., arXiv:2010.07168). So a metal's formation energy can be about 0.1 eV too high for each Sn atom, as our fit to measured intermetallics also finds, with a wide scatter. That changes its energy above the hull only where elemental Sn is a competing phase."], "structure": {"cell": {"a": 9.604}, "sites": [["La", "2a", 0, 0, 0], ["Au", "8c", 0.25, 0.25, 0.25], ["Sn", "24g", 0, 0.1543, 0.3488]], "relaxed_in": "r²SCAN", "starting_structure": "a calculated one from the Alexandria database"}, "values": {"mean_charges_e": {"La": 1.53, "Au": -1.06, "Sn": 0.22}, "mean_basin_volumes_Å3": {"La": 26.9, "Au": 25.8, "Sn": 26.1}}, "ground_state": {"method": "r²SCAN", "program": "our DFT code", "energy_above_hull_meV_per_atom": 22, "magnetic_order": "none"}, "run_times": {"this_property": ["Our DFT code, r²SCAN single point with Bader charges (17 atoms, 6×6×6 k-mesh): 2.0 min on 4 vCPUs (Intel Xeon)."]}}